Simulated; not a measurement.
{"formula": "Al2CrO5", "space_group": "C2/c", "property": "refractive index and optical absorption", "method": {"name": "r²SCAN+U by independent particles, moved to HSE06's gap, without excitons, local fields, phonons or spin–orbit coupling", "program": "dft", "known_error": "We have no test on magnets, and in our tests on 54 other crystals with direct gaps over 1.2 eV, it missed the refractive index measured below the gap by 3% on average."}, "notes": ["The onsets share the error of HSE06's gap. In our tests on 44 magnetic insulators of 3d metals, HSE06 missed the measured gap, mostly an edge of absorption, by 0.7 eV on average, and was usually too wide.", "Coordinates of k are in the reciprocal axes of the conventional cell.", "The remaining notes are on the crystal's structure and ground state.", "r²SCAN+U can choose the wrong magnetic order, or give one to a crystal that really has none."], "caution": "Some of these results are doubtful; see the notes after them.", "values": {"refractive_index_at_long_wavelengths": 2.19, "electronic_permittivity": 4.8, "refractive_index_at_589_nm": 2.48, "refractive_index_at_589_nm_by_polarisation": {"along b": 2.34, "at 23° from c": 2.34, "at 44° from a": 2.73}, "birefringence_at_long_wavelengths": 0.226, "birefringence_at_589_nm": 0.398, "abbe_number": null, "onset_of_direct_absorption_at_1_per_μm_eV": 2.22, "onset_above_band_gap_eV": 0.1, "onset_of_direct_absorption_at_10_per_μm_eV": 2.4, "direct_absorption_at_589_nm_per_μm": 0, "efficiency_of_an_ideal_solar_cell_0.5_μm_thick_by_direct_absorption_percent": 17.0}, "structure": {"cell": {"a": 9.45, "b": 4.896, "c": 6.751, "beta": 111.66}, "sites": [["Al", "8f", 0.1286, 0.4882, 0.2156], ["Cr", "4a", 0, 0, 0], ["O", "4e", 0, 0.8012, 0.25], ["O", "8f", 0.0843, 0.3472, 0.4467], ["O", "8f", 0.1882, 0.1505, 0.1543]], "relaxed_in": "r²SCAN+U (U = 1 eV on Cr)", "starting_structure": "a calculated one from the Alexandria database"}, "ground_state": {"method": "r²SCAN+U", "program": "dft", "energy_above_hull_meV_per_atom": 50, "magnetic_order": "ferromagnetic", "kind_of_order_is_decided_in_this_method": false}, "notes_on_the_results": {"notes": ["Every transition is moved up by 1.52 eV, which makes the least direct gap 2.21 eV, as in HSE06. The band gap in HSE06 is 2.12 eV, and without phonons nothing is absorbed between the two.", "The transition across r²SCAN+U's least direct gap, at a point near k = (0.48, 0.5, −0.37), is weak: its Kane energy 2|p|²/m is 0.03 eV, as a mean over polarisations. No transition at that point up to 3.0 eV higher has a mean Kane energy of 1 eV.", "The polarisations' onsets lie close together: their spread, from where one reaches 1 per μm to where all do, is 0.04 eV.", "Up to 9 eV, the mean ε₂, smoothed, has peaks of 2.5 at 2.6 eV, 3.4 at 3.6 eV and 4.4 at 7.6 eV.", "The mean index rises by 0.2164 from 656 to 486 nm, for an Abbe number of 6.8, which doesn't count, since the crystal absorbs at or near those wavelengths.", "Sunlight (AM1.5G) offers 12.1 mA/cm² above the band gap of 2.12 eV, of which a film 500 nm thick on a mirror, with no reflection at its front, absorbs 10.1 by direct transitions. With only the radiative loss of a perfect absorber with that gap, a film's efficiency would be 17.0%. That is as uncertain as the absorption near the edge.", "The shift exceeds the gap that it corrects, so the strength of the absorption near the edge is uncertain. Where that absorption is strong, the index is uncertain too, even at long wavelengths. In a magnet one shift for all transitions is crude, and those within an ion's own shell, which colour many such crystals, are missing.", "The remaining notes are on the crystal's structure and ground state.", "The magnetic order is undecided, since the lowest states are too close to rank with confidence.", "The gap depends on the order: in r²SCAN+U and on the same k-points, another state, with opposed spins and no net moment, has a gap that is 0.25 eV wider.", "In our tests on oxides of tetravalent or pentavalent Cr, so narrow a gap in r²SCAN with a U was typically a quarter of HSE06's. So it may be several times too narrow, though the only one that we could set against measurement was too wide."]}, "run_times": {"this_property": ["HSE06 single point with band energies (16 atoms, 60 k-points, bands at 7 k-points, spin-polarised): 37 s on 16 vCPUs (AMD EPYC).", "r²SCAN+U single point with independent-particle optics, 2 runs (16 atoms, 288 k-points, spin-polarised): 29 s (1 k-point for the optics, 30 empty bands) and 5.8 min (48 empty bands) on 16 vCPUs (AMD EPYC).", "Together these used 1.8 vCPU-hours."]}}